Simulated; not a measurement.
{"film": "amorphous SnO₂", "guest": "Ba", "charge": "+2", "method": "Plane-wave PAW DFT in our DFT code, at Γ, in fixed periodic cells with one added atom of the guest. Many starts were proposed by a learned potential, and r²SCAN found every structure here, with a cutoff of 330 eV, coarse grids and a held total spin. Energies are single points at those structures, with a free spin and the program's search for lower electronic states, in r²SCAN, r²SCAN+rVV10 and PBEsol at 570 eV, and in HSE06 and DD-PBE0 at 510 eV. (The cutoffs are smooth, and the program's warnings quote their upper ends, 10% higher.) Another method may prefer another site, spin or path than r²SCAN's. DD-PBE0 is PBE0 with 1/ε∞ of exact exchange, here 0.23. A full shell with a wide gap was tested for a magnetic state only in r²SCAN. There is no spin–orbit coupling, and no thermal or zero-point term. A cell's highest filled and lowest empty Kohn–Sham levels are given where they lie at the guest, shifted for its images, which can put them outside the gap.", "cells": "The film is modelled by 6 periodic cells, with no surface, which were chosen from 8 for a low energy and a wide gap. First the learned potential PET-MAD-S 1.6 quenched them from the melt at a median rate of about 60 K/ps, with springs to keep hot anions from pairing. r²SCAN, in an earlier build of our DFT code, then aged each by keeping whichever of over 100 local disturbances lowered it, and r²SCAN+rVV10 relaxed it to zero stress. This record uses 2 of them.", "check_against_measurements": "This film and charge haven't been checked. In the method's main check, which it missed, singly charged ions' barriers in SiO₂ and As₂Se₃ were about a quarter too low. Six looser comparisons were from 56% too low to 31% too high, and four disputed or doubtful measurements were missed by factors of 2 to 9.", "known_errors": "Cells' barriers scatter by a median 21% of their mean. A missed chain leaves a barrier too high, and a missed site too low. Searched twice as hard from another seed, 11 barriers under 2.8 eV moved by a mean of 7% (37% at worst). Higher ones are usually too high: 11 moved by a mean of 12% (39% at worst), mostly downwards. The RPA, at r²SCAN's structures, differed from 113 full shells' barriers by a mean of 4%, and VASP's r²SCAN from 14 barriers by 1%. In cells four times as large, 9 barriers at charge +1 moved by a mean of 1.4%, and 3 other saddles weren't found again. Real films have rarer and deeper traps, and other defects, than a few small cells do.", "film_alone": {"atoms_in_a_cell": {"O": 70, "Sn": 35}, "density_g_per_cm3": 6.86, "r²SCAN_permittivity_at_Γ_as_a_median_of_three_cells": {"static": 14.66, "optical": 4.26}, "gap_at_Γ_eV": {"r²SCAN": 1.22, "r²SCAN+rVV10": 1.19, "PBEsol": 0.62, "HSE06": 2.26, "DD-PBE0": 2.8}}, "definitions": "A cell's barrier is the highest top on the lowest chain of hops found that takes the guest from its lowest site to a site at least 10 Å away, and counts from the lowest site. The search, in r²SCAN, pulled the guest from the low sites in many directions, ran elastic bands between some of them, converged the saddles that mattered, and relaxed to both sides of each. The other methods were run only at the first site and r²SCAN's one or two highest tops, so they can miss their own highest. It's that atom's own barrier, with no field and no other defect. The charge is the whole cell's, and the barrier has no correction for its images. The film's strain energy is that of its atoms as they stand, with the guest taken away, over the untouched film. Its lasting change compares the last site with the first, each emptied and relaxed. Two of the film's atoms count as bonded up to 0.33 Å over their covalent radii's sum, unless both are Si, Ge, B or P and they share two or more N, O or C neighbours. A bond is listed as broken or made only if their distance also changes by over 0.5 Å, and a metal's contacts with metals, Si or Ge aren't listed.", "this_charge's_mean_energy_over_the_stablest_at_mid-gap_eV": {"r²SCAN": 0.0, "HSE06": 0.0}, "mean_barrier_eV": {"PBEsol": 6.92, "HSE06": 7.55, "DD-PBE0": 7.53}, "methods_spread_percent_of_r²SCAN's": 9, "methods_agree_on_the_cells'_order": true, "rates": {"about": "log₁₀ of the rate a second of such a move, from each method's mean barrier, with an assumed prefactor of 10¹³ a second, no field, and the film and the charge unchanged. An error of 0.2 eV is 1.5 powers of ten at 400 °C.", "100 °C": {"r²SCAN": -89.9, "r²SCAN+rVV10": -89.9, "PBEsol": -80.5, "HSE06": -89.0, "DD-PBE0": -88.7, "r²SCAN's_slowest_and_fastest_cells": [-106.2, -73.6]}, "400 °C": {"r²SCAN": -44.0, "r²SCAN+rVV10": -44.0, "PBEsol": -38.8, "HSE06": -43.5, "DD-PBE0": -43.4, "r²SCAN's_slowest_and_fastest_cells": [-53.1, -35.0]}}, "by_cell": {"cell 1": {"search": "4 paths that a learned potential proposed, 139 pulls and 3 bands met 90 sites and 13 converged saddles, in 8,441 force calls, of which the last 4,651 gained little or nothing.", "barrier_eV": {"r²SCAN+rVV10": 8.82, "PBEsol": 7.83, "DD-PBE0": 8.8}, "r²SCAN": {"lowest_site": {"film's_bonds_changed": {"broken": {"Sn–O": 11}, "made": {"Sn–O": 14}}, "neighbours_Å": "O 2.54, O 2.65, O 2.65, O 2.91, O 2.96, O 3.13, O 3.14, O 3.18, O 3.25, O 3.33", "guest's_Bader_charge_e": 1.66, "cell's_moment_μB": 0, "film's_strain_energy_eV": 1.97, "atoms_within_3.6_Å_of_the_guest_xyz": "O 0.01 2.53 0.13; O -1.79 -0.67 -1.83; O 0.27 -1.97 -1.75; O -1.58 1.32 2.06; O 2.84 -0.58 -0.59; O 0.28 1.22 -2.88; O -1.10 -2.83 0.80; O 1.90 -2.39 0.87; O -2.54 1.79 -0.93; O -3.26 -0.37 0.59; Sn -1.90 2.81 0.56; Sn 2.10 -2.39 -1.32; O -0.04 -1.48 3.20; O 1.03 1.08 3.24"}, "highest_top": {"distance_from_the_lowest_site_Å": 5.3, "film's_bonds_changed_since_then": {"broken": {"Sn–O": 15}, "made": {"Sn–O": 13}}, "neighbours_Å": "O 2.29, O 2.48, O 2.48, O 2.61, O 2.76, O 2.80, O 2.94, O 3.04", "guest's_Bader_charge_e": 1.44, "cell's_moment_μB": 0, "highest_filled_level": {"over_the_film's_valence_edge_eV": 0.03, "share_on_the_guest": 0.08}, "film's_strain_energy_eV": 5.63, "atoms_within_3.6_Å_of_the_guest_xyz": "O -1.90 1.28 0.05; O 2.28 -0.96 0.16; O 0.32 0.82 -2.31; O -0.56 -2.40 0.86; O 0.29 -0.65 2.66; O 1.08 1.79 1.86; Sn -0.93 2.49 1.23; O 0.34 -1.69 -2.39; Sn -2.32 -1.82 0.33; Sn 2.16 -0.75 -1.92; O -2.40 -1.10 -1.52; Sn 2.10 -0.03 2.29; O -0.04 3.27 -0.48; O 3.05 1.34 -0.50; Sn -1.15 -0.39 -3.16; O -1.54 1.42 2.90"}, "hops": [{"top_eV": 3.77, "neighbours_at_the_top_Å": "O 2.44, O 2.44, O 2.46, O 2.54, O 2.68, O 2.94, O 2.99, O 3.16, O 3.21", "next_site_eV": 2.67, "neighbours_there_Å": "O 2.48, O 2.49, O 2.54, O 2.64, O 2.68, O 2.70, O 2.81, O 2.89, O 3.01, O 3.03", "guest_moves_Å": 3.6, "film's_largest_move_Å": 1.1, "lesser_sites_passed": 2}, {"top_eV": 3.55, "neighbours_at_the_top_Å": "O 2.42, O 2.56, O 2.59, O 2.76, O 2.76, O 2.77, O 2.78, O 2.80, O 2.81, O 2.82, O 3.33", "next_site_eV": 1.15, "neighbours_there_Å": "O 2.62, O 2.62, O 2.65, O 2.66, O 2.71, O 2.81, O 2.83, O 2.88, O 2.98", "guest_moves_Å": 0.9, "film's_largest_move_Å": 4.2, "lesser_sites_passed": 4}, {"neighbours_at_the_top_Å": "O 2.29, O 2.48, O 2.48, O 2.61, O 2.76, O 2.80, O 2.94, O 3.04", "next_site_eV": 4.04, "neighbours_there_Å": "O 2.49, O 2.53, O 2.58, O 2.58, O 2.76, O 2.80, O 2.87, O 2.99", "guest_moves_Å": 7.0, "film's_largest_move_Å": 2.8, "lesser_sites_passed": 1}, {"top_eV": 4.73, "neighbours_at_the_top_Å": "O 2.38, O 2.54, O 2.59, O 2.64, O 2.66, O 2.69, O 3.18, O 3.35", "next_site_eV": 3.09, "neighbours_there_Å": "O 2.38, O 2.51, O 2.59, O 2.64, O 2.67, O 2.72, O 2.96", "guest_moves_Å": 2.2, "film's_largest_move_Å": 1.5, "lesser_sites_passed": 1}, {"top_eV": 5.48, "neighbours_at_the_top_Å": "O 2.40, O 2.40, O 2.58, O 2.58, O 2.69, O 2.76, O 2.98, O 3.23, O 3.26", "next_site_eV": 5.26, "neighbours_there_Å": "O 2.42, O 2.46, O 2.51, O 2.62, O 2.71, O 2.79, Sn 2.85, O 2.89, O 2.94, O 2.98, O 3.11", "guest_moves_Å": 3.4, "film's_largest_move_Å": 0.7}], "film's_bonds_changed_at_the_end": {"broken": {"Sn–O": 13}, "made": {"Sn–O": 13}}, "lasting_change_in_the_film_eV": -0.34}}, "cell 2": {"search": "12 paths that a learned potential proposed, 1331 pulls and 46 bands met 579 sites and 113 converged saddles, in 71,729 force calls, of which the last 9,864 gained little or nothing. It had gone on from a lower site that was found after it first ended.", "barrier_eV": {"r²SCAN+rVV10": 6.43, "PBEsol": 6.01, "HSE06": 6.27, "DD-PBE0": 6.26}, "r²SCAN": {"lowest_site": {"film's_bonds_changed": {"broken": {"Sn–O": 19}, "made": {"Sn–O": 21}}, "neighbours_Å": "O 2.55, O 2.60, O 2.63, O 2.65, O 2.85, O 3.17, O 3.20, O 3.37, O 3.40, O 3.41", "guest's_Bader_charge_e": 1.66, "cell's_moment_μB": 0, "film's_strain_energy_eV": 2.8, "atoms_within_3.6_Å_of_the_guest_xyz": "O -2.08 -1.00 1.08; O -1.18 2.20 0.71; O 1.92 -1.37 1.17; O 0.10 -0.29 -2.63; O 1.52 2.41 -0.20; O -1.85 -2.29 -1.19; O 0.31 -0.59 3.13; O 1.33 1.71 2.59; O -0.52 2.51 -2.23; O 3.24 -0.05 -1.07; O 0.72 -3.19 -1.09; Sn -1.55 -1.20 2.96; Sn -1.54 -1.37 -2.92"}, "highest_top": {"distance_from_the_lowest_site_Å": 5.2, "film's_bonds_changed_since_then": {"broken": {"Sn–O": 25}, "made": {"Sn–O": 20}}, "neighbours_Å": "O 2.39, O 2.50, O 2.51, O 2.55, O 2.84, O 2.90, O 2.91, Sn 3.06, O 3.31", "guest's_Bader_charge_e": 1.56, "cell's_moment_μB": 0, "film's_strain_energy_eV": 6.04, "atoms_within_3.6_Å_of_the_guest_xyz": "O -1.22 1.12 -1.72; O 2.19 1.16 -0.33; O 1.18 -0.71 2.11; O -2.49 -0.20 0.51; O -1.05 -2.62 0.34; O 1.11 -1.48 -2.24; O 0.42 2.86 0.33; Sn -0.68 -1.98 2.22; Sn 2.83 0.61 1.46; O 3.05 -1.11 0.24; O 1.62 1.00 -2.66; O -1.87 -1.75 -2.11; Sn 2.81 -0.49 -1.69; Sn -2.99 -0.17 -1.51; Sn -1.39 2.94 -0.84; O -1.44 -0.36 3.03; Sn -0.16 -2.96 -1.72; O -1.85 2.65 1.17; O 1.36 -3.24 -0.35"}, "hops": [{"top_eV": 4.42, "top_is": "the highest point of a pull or a band, as no saddle converged", "neighbours_at_the_top_Å": "O 2.39, O 2.40, O 2.42, O 2.64, O 2.81, O 2.97, O 2.98, O 3.11", "next_site_eV": 0.28, "neighbours_there_Å": "O 2.52, O 2.53, O 2.53, O 2.71, O 2.73, O 2.75, O 3.21, O 3.25, O 3.29", "guest_moves_Å": 0.3, "film's_largest_move_Å": 2.2, "lesser_sites_passed": 3}, {"neighbours_at_the_top_Å": "O 2.39, O 2.50, O 2.51, O 2.55, O 2.84, O 2.90, O 2.91, Sn 3.06, O 3.31", "next_site_eV": 3.3, "neighbours_there_Å": "O 2.54, O 2.55, O 2.55, O 2.62, O 3.06, O 3.08, O 3.12, O 3.15, O 3.19, O 3.25, O 3.37", "guest_moves_Å": 6.4, "film's_largest_move_Å": 2.8, "lesser_sites_passed": 9}, {"top_eV": 6.14, "top_is": "the highest point of a pull or a band, as no saddle converged", "neighbours_at_the_top_Å": "O 2.38, O 2.47, O 2.53, O 2.53, O 2.66, O 2.68, O 2.74, O 3.03", "next_site_eV": 2.98, "neighbours_there_Å": "O 2.49, O 2.53, O 2.60, O 2.61, O 2.63, O 2.72, O 2.82", "guest_moves_Å": 1.1, "film's_largest_move_Å": 1.8, "lesser_sites_passed": 1}, {"top_eV": 6.07, "top_is": "the highest point of a pull or a band, as no saddle converged", "neighbours_at_the_top_Å": "O 2.41, O 2.44, O 2.50, O 2.57, O 2.60, O 2.83, O 3.28", "next_site_eV": 3.7, "neighbours_there_Å": "O 2.53, O 2.55, O 2.65, O 2.73, O 2.75, O 2.89, O 3.00, O 3.21", "guest_moves_Å": 0.4, "film's_largest_move_Å": 1.4, "lesser_sites_passed": 2}, {"top_eV": 6.33, "neighbours_at_the_top_Å": "O 2.52, O 2.58, O 2.60, O 2.68, O 2.81, O 2.89, O 3.16, O 3.16, O 3.16", "next_site_eV": 4.84, "neighbours_there_Å": "O 2.52, O 2.55, O 2.57, O 2.72, O 2.85, O 2.89, O 2.98, O 3.13, O 3.33, O 3.39", "guest_moves_Å": 2.6, "film's_largest_move_Å": 1.6, "lesser_sites_passed": 3}, {"top_eV": 6.15, "neighbours_at_the_top_Å": "O 2.55, O 2.63, O 2.72, O 2.76, O 2.81, O 2.90, O 2.95, O 3.24", "next_site_eV": 4.34, "neighbours_there_Å": "O 2.56, O 2.69, O 2.73, O 2.75, O 2.75, O 2.80, O 2.97, O 3.23", "guest_moves_Å": 0.6, "film's_largest_move_Å": 1.4, "lesser_sites_passed": 4}], "film's_bonds_changed_at_the_end": {"broken": {"Sn–O": 66}, "made": {"Sn–O": 62}}, "lasting_change_in_the_film_eV": 4.85}}}, "doubts": ["Some of these results are doubtful; see the notes after them."], "notes_on_the_results": {"doubts": ["In cell 2 the guest leaves the film damaged, so a lower way probably exists, which may be a collective one."]}, "run_times": ["further relaxations at one charge, in r²SCAN at the searches' cutoff, in our DFT code, 2 runs (106 atoms): 41 to 68 s each on one H100.", "a stretch of the search for hops, in r²SCAN at the searches' cutoff, in our DFT code, 9 runs (106 atoms): 307 to 1,896 s each on one H100.", "searches for saddles and their ends with a learned potential, and not DFT, 6 runs (106 atoms): 718 to 908 s each on one shared H100.", "saddles from proposed paths, in r²SCAN at the searches' cutoff, in our DFT code, 3 runs (106 atoms): 61 to 209 s each on one H100.", "single points in r²SCAN, with the search for lower states, in our DFT code, 9 runs (105 to 106 atoms): 91 to 497 s each on 8 vCPUs (AMD EPYC 9755).", "single points in r²SCAN, then r²SCAN+rVV10, then PBEsol, with the search for lower states, in our DFT code, 5 runs (106 atoms): 146 to 204 s each on 8 vCPUs (AMD EPYC 9755).", "single points in HSE06, then DD-PBE0, with the search for lower states, in our DFT code, 5 runs (106 atoms): 27 to 31 s each on one H100.", "relaxations of the film with the guest taken out, in r²SCAN at the searches' cutoff, in our DFT code, 3 runs (105 atoms): 187 to 439 s each on 4 vCPUs (AMD EPYC 9755).", "bands that could complete a lower chain, in r²SCAN at the searches' cutoff, in our DFT code, 2 runs (106 atoms): 28 to 31 s each on one H100."]}